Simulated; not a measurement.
{"formula": "Ba2RhF8", "space_group": "C2/m", "property": "electric field gradients and quadrupole couplings", "method": {"name": "r²SCAN", "program": "dft", "known_error": "In our tests on 74 crystals, none a known magnet or with a U, 83 quadrupole couplings lay typically 10% from the measured ones, but small ones can be far off, and in four salts with nearly degenerate d orbitals Fe's Mössbauer splittings were mostly 1.6 to 3 times too large."}, "notes": ["The gradients are for atoms at rest. Vzz is the tensor's principal value of largest size. A coupling is the size of eQVzz/h, for the isotope's tabulated quadrupole moment Q (Stone, IAEA, INDC(NDS)-0833, 2021). A site's number counts its element's sites in the structure's order.", "The gradients are those of the magnetic state, whose order, uneven filling of the orbitals or slight distortion can give a site a gradient or an asymmetry that the structure's symmetry forbids. Where it makes a site's atoms differ, the largest is given. An NQR line leaves out the hyperfine field of that order, which would split it.", "The remaining notes are on the crystal's structure and ground state.", "r²SCAN can choose the wrong magnetic order, or give one to a crystal that really has none."], "caution": "The crystal's structure or ground state is in some doubt; see the notes after the results.", "values": {"sites": {"Ba": {"Vzz_1e21_V_per_m2": 13.8, "asymmetry": 0.17, "Vzz_axis": "along b", "isotope": "137Ba", "quadrupole_coupling_size_MHz": 78.5, "highest_NQR_line_MHz": 39.4}, "Rh": {"Vzz_1e21_V_per_m2": -21.4, "asymmetry": 0.44}, "F1": {"Vzz_1e21_V_per_m2": 16.4, "asymmetry": 0.53}, "F2": {"Vzz_1e21_V_per_m2": 0.58, "asymmetry": 0.05}, "F3": {"Vzz_1e21_V_per_m2": 17.1, "asymmetry": 0.04}}}, "structure": {"cell": {"a": 10.653, "b": 7.985, "c": 4.927, "beta": 109.97}, "sites": [["Ba", "4i", 0.3349, 0, 0.639], ["Rh", "2a", 0, 0, 0], ["F", "4i", 0.1084, 0, 0.7682], ["F", "4i", 0.4103, 0, 0.1931], ["F", "8j", 0.1172, 0.1687, 0.2414]], "relaxed_in": "r²SCAN", "starting_structure": "a calculated one from the Alexandria database"}, "ground_state": {"method": "r²SCAN", "program": "dft", "energy_above_hull_meV_per_atom": 52, "magnetic_order": "antiferromagnetic"}, "notes_on_the_results": {"notes": ["The remaining notes are on the crystal's structure and ground state.", "Without a U, the gap in r²SCAN of a compound with moments on an open d shell can be several times too narrow.", "The ground state leaves out spin–orbit coupling, which is strong on Rh, and can change or remove the moments, and with them the order and any gap."]}, "run_times": {"this_property": ["r²SCAN single point with electric field gradients (22 atoms, 128 k-points, spin-polarised): 34 s on 16 vCPUs (AMD EPYC)."]}}